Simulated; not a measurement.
{"formula": "CdUO4", "space_group": "Cmmm", "property": "electronic permittivity and Born charges", "method": {"name": "HSE06 perturbation theory, with the ions held, on the structure from r²SCAN", "program": "dft", "known_error": "In our tests of HSE06 on 19 crystals without moments, the electronic permittivity was typically 2% from the measured one, and at worst 35% too low, but no tested crystal had Pa or a heavier actinide."}, "notes": ["The indices and the reflectance, at normal incidence, hold well below the gap and above the vibrations, and the polarisability is by Clausius and Mossotti's relation. A single permittivity is a mean over directions, and the single index and the reflectance follow from the mean electronic permittivity. The principal indices are listed lowest first, and the birefringence is their spread.", "Tensors have x along a and y in the plane of a and b, and a Born tensor is that of the atom at its site's listed position, with a row for each direction of the field. An element's sites are numbered in the structure's order.", "The structure's stability wasn't tested in HSE06.", "The values leave out spin–orbit coupling.", "The remaining notes are on the crystal's structure and ground state.", "Where empty 5f levels set the gap, that in r²SCAN can be far narrower than a hybrid functional's, and we haven't tested it against measurement.", "With spin–orbit coupling a gap in r²SCAN is usually too narrow, so it needn't be nearer the real one than the gap without."], "values": {"electronic_permittivity": 4.37, "refractive_index": 2.09, "principal_refractive_indices": [1.875, 2.123, 2.254], "birefringence": 0.379, "reflectance_below_the_gap": 0.124, "electronic_polarisability_Å3_per_formula_unit": 10.8, "electronic_permittivity_tensor": [[4.51, 0, 0], [0, 3.52, 0], [0, 0, 5.08]], "born_charges_e": [{"site": "Cd", "mean": 2.83, "tensor": [[3.17, 0, 0], [0, 2.96, 0], [0, 0, 2.38]]}, {"site": "U", "mean": 6.25, "tensor": [[6.85, 0, 0], [0, 3.54, 0], [0, 0, 8.36]]}, {"site": "O1", "mean": -2.16, "tensor": [[-4.17, 0, 0], [0, -0.94, 0], [0, 0, -1.38]]}, {"site": "O2", "mean": -2.38, "tensor": [[-0.84, 0, 0], [0, -2.31, 0], [0, 0, -3.99]]}]}, "structure": {"cell": {"a": 6.871, "b": 7.059, "c": 3.526}, "sites": [["Cd", "2a", 0, 0, 0], ["U", "2c", 0.5, 0, 0.5], ["O", "4h", 0.217, 0, 0.5], ["O", "4i", 0, 0.32, 0]], "relaxed_in": "r²SCAN", "starting_structure": "a measured one from the Crystallography Open Database"}, "ground_state": {"method": "r²SCAN", "program": "dft", "energy_above_hull_meV_per_atom": 0, "magnetic_order": "none"}, "run_times": {"this_property": ["HSE06 single point (6 atoms, 48 k-points): 15 s on 16 vCPUs (AMD EPYC).", "HSE06 DFPT permittivity and Born charges with their ground state (6 atoms, 48 k-points, 96-point k-mesh for the field's response in a reduced basis, 640-point k-mesh for the sum of the electric susceptibility, 36-point k-mesh for the exact exchange in that response): 9.8 min on 16 vCPUs (AMD EPYC).", "Together these used 2.7 vCPU-hours."]}}